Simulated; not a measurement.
{"formula": "La4Mg3Co2", "space_group": "P2/m", "property": "Bader charges", "method": {"name": "r²SCAN, with Bader's analysis of the density", "program": "our DFT code", "known_error": "In our tests on over 100 crystals, our DFT code's and VASP's mean charges of an element differed by 0.01 e in the median, and by about 0.3 e at most, in perchlorates, where our DFT code's match a calculation with all the electrons."}, "notes": ["Sites are numbered by element in the order of the structure's list, and are given only where an element's atoms differ by 0.05 e or more.", "A Bader charge is not an oxidation state: in a salt it's usually smaller, and in an alloy it also counts how the atoms share the space.", "Our own script averages the atoms' charges, and gives any maximum of the density on a bond between two like atoms of a non-metal or metalloid to those atoms.", "Electrons between the atoms, as in an electride, count as an atom's unless the density has a maximum there.", "The remaining notes are on the crystal's structure and ground state.", "r²SCAN puts the magnetic metals Cr, Fe and Co too low in energy beside many of their compounds, so one that has been made can seem unstable, most of all where that element is among its competing phases.", "r²SCAN can give a metal moments that are too large, or that the real one lacks, and can choose the wrong order."], "caution": "The crystal's structure or ground state is in some doubt; see the notes after the results.", "structure": {"cell": {"a": 7.987, "b": 3.795, "c": 8.663, "beta": 110.04}, "sites": [["La", "2m", 0.0961, 0, 0.7192], ["La", "2m", 0.3952, 0, 0.1815], ["Mg", "1b", 0, 0.5, 0], ["Mg", "2n", 0.2998, 0.5, 0.4979], ["Co", "2n", 0.3527, 0.5, 0.902]], "relaxed_in": "r²SCAN", "starting_structure": "a calculated one, made by putting other elements into a structure from the Materials Project or the Crystallography Open Database and relaxing it with the learned potential PET-OMat"}, "values": {"mean_charges_e": {"La": 0.88, "Mg": -0.15, "Co": -1.53}, "charges_of_unlike_sites_e": {"La1": 0.7, "La2": 1.06, "Mg1": 0.1, "Mg2": -0.28}, "mean_basin_volumes_Å3": {"La": 28.7, "Mg": 27.0, "Co": 25.4}}, "ground_state": {"method": "r²SCAN", "program": "our DFT code", "energy_above_hull_meV_per_atom": 55, "magnetic_order": "antiferromagnetic", "kind_of_order_is_decided_in_this_method": false}, "notes_on_the_results": {"notes": ["The remaining notes are on the crystal's structure and ground state.", "The magnetic order is undecided, since the lowest states are too close to rank with confidence."]}, "run_times": {"this_property": ["Our DFT code, r²SCAN single point with Bader charges (18 atoms, 192 k-points, spin-polarised): 79 s on 16 vCPUs (AMD EPYC)."]}}